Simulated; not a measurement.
{"formula": "Ba3MgRu2O9", "space_group": "P-3m1", "property": "lattice thermal conductivity", "of": {"temperature_K": 300}, "method": {"name": "the phonons' Boltzmann equation with three-phonon, four-phonon and isotope scattering but none by spins, and wave-like tunnelling between branches, on forces from r²SCAN", "program": "The DFT code, phono3py 4.13 and FourPhonon 1.3, with our own scripts for the force constants", "known_error": "In our test of r²SCAN near 300 K on 44 crystals that are bonded in three dimensions, it lay typically 13% above single crystals' measured values and 50% above polycrystals', and one in ten was off by a factor of 2. None of those was a metal or a magnet, or held hydrogen."}, "notes": ["The crystal is taken as perfectly ordered, and any mixing of its elements on one kind of site, as in a solid solution, would usually lower the conductivity, and greatly if their masses differ widely.", "The conductivity is a mean over directions, for the perfect lattice as it is at 0 K, whether or not that survives to this temperature.", "The force constants were fitted to the forces in 84 randomly displaced supercells, with Born charges found by perturbation theory with PBEsol+U, on the crystal as relaxed in that, with a U of 3.5 eV on Ru.", "The forces are those of the antiferromagnetic state that was calculated, at 0 K. Heat that the spins carry is left out, and so is their scattering of phonons. That scattering would lower the lattice's part, above all where the spins are disordered. In our test at 300 K, MnF₂, MnO and MnTe, and NiO and Fe₂O₃ with a U, came out at 0.7 to 1.4 times their measured conductivities, but Cr₂O₃ at 3.4 times.", "The strongest bonds set the cubic forces' share, which says little of a loosely held atom.", "The carriers' medians are weighted by the heat that each mode carries, and that of the free path needn't be the product of the other two. These medians follow whichever modes still carry the heat, so more scattering can raise them.", "Branches are counted from the lowest at each wavevector.", "The phonons' mesh has 567 wavevectors, and a listed mode's share of the heat is that of all its equivalent wavevectors together. The modes nearest Γ also stand for the longer waves that the mesh misses, so their shares, and those of the lowest frequencies, depend on the mesh.", "Tunnelling between branches is in the conductivity, and is left out of the shares of the heat and of the medians.", "An element's sites are numbered in the order in which the structure lists them.", "The heat capacity and the diffusivity too are the vibrations' alone.", "Wavevectors q are in the reciprocal axes of the conventional cell.", "The remaining notes are on the crystal's structure and ground state.", "r²SCAN can choose the wrong magnetic order, or give one to a crystal that really has none."], "caution": "The crystal's structure or ground state is in some doubt; see the notes after the results.", "structure": {"cell": {"a": 5.695, "c": 6.976}, "sites": [["Ba", "1a", 0, 0, 0], ["Ba", "2d", "1/3", "2/3", 0.334], ["Mg", "1b", 0, 0, 0.5], ["Ru", "2d", "1/3", "2/3", 0.8295], ["O", "3e", 0.5, 0, 0], ["O", "6i", 0.1735, 0.8265, 0.6754]], "relaxed_in": "r²SCAN", "starting_structure": "a calculated one from the Alexandria database"}, "values": {"conductivity_W_per_m_K": 6.6, "conductivity_by_axis_W_per_m_K": {"a": 6.8, "b": 6.8, "c": 6.4}, "isotopically_pure_conductivity_W_per_m_K": 6.7, "conductivity_in_100_nm_grains_W_per_m_K": 4.2, "conductivity_by_axis_within_one_100_nm_grain_W_per_m_K": {"a": 4.3, "b": 4.3, "c": 4.0}, "frequency_below_which_heat_is_carried_in_100_nm_grains_cm-1": {"50%": 82, "90%": 237}, "percent_of_heat_by_the_lowest_three_branches_in_100_nm_grains": 65, "lattice_thermal_diffusivity_mm2_per_s": 2.6, "isochoric_heat_capacity_MJ_per_m3_K": 2.56, "heat_carriers": {"median_free_path_nm": 56, "median_speed_km_per_s": 3.2, "median_lifetime_ps": 15, "percent_of_heat_capacity_that_carries_half_the_heat": 0.59}, "frequency_below_which_heat_is_carried_cm-1": {"50%": 62, "90%": 185}, "percent_of_heat_by_frequency_cm-1": {"0 to 50": 37, "50 to 100": 41, "100 to 150": 7, "150 to 200": 6, "200 to 250": 3, "250 to 300": 2, "over 300": 4}, "percent_of_heat_by_branch": {"1": 21, "2": 27, "3": 29, "4": 1, "5": 3, "6": 1, "7 to 45": 18}, "modes_that_carry_the_most_heat": [{"branch": 3, "at": "q = (1/9, 0, 0)", "equivalent_wavevectors": 6, "frequency_cm-1": 47, "speed_km_per_s": 6.0, "lifetime_ps": 38, "percent_of_heat": 8.9}, {"branch": 3, "at": "q = (0, 0, 1/7)", "equivalent_wavevectors": 2, "frequency_cm-1": 43, "speed_km_per_s": 6.2, "lifetime_ps": 54, "percent_of_heat": 4.3}, {"branch": 2, "at": "q = (1/9, 0, 0)", "equivalent_wavevectors": 6, "frequency_cm-1": 27, "speed_km_per_s": 3.6, "lifetime_ps": 49, "percent_of_heat": 4.1}, {"branch": 3, "at": "q = (1/9, 0, 1/7)", "equivalent_wavevectors": 6, "frequency_cm-1": 62, "speed_km_per_s": 5.7, "lifetime_ps": 22, "percent_of_heat": 3.8}, {"branch": 2, "at": "q = (0, 1/9, 1/7)", "equivalent_wavevectors": 6, "frequency_cm-1": 38, "speed_km_per_s": 3.6, "lifetime_ps": 44, "percent_of_heat": 3.1}, {"branch": 3, "at": "q = (0, 1/9, 1/7)", "equivalent_wavevectors": 6, "frequency_cm-1": 59, "speed_km_per_s": 5.5, "lifetime_ps": 18, "percent_of_heat": 2.9}, {"branch": 2, "at": "q = (1/9, 0, 1/7)", "equivalent_wavevectors": 6, "frequency_cm-1": 37, "speed_km_per_s": 3.6, "lifetime_ps": 39, "percent_of_heat": 2.7}, {"branch": 1, "at": "q = (0, 1/9, 1/7)", "equivalent_wavevectors": 6, "frequency_cm-1": 38, "speed_km_per_s": 3.5, "lifetime_ps": 39, "percent_of_heat": 2.7}], "heat_capacity_weighted_anharmonic_linewidth_percent_of_frequency": 1.7, "cubic_forces_at_classical_thermal_displacements_percent_of_harmonic": 15, "four_phonon_percent_of_heat_carrying_phonons_scattering": 4, "tunnelling_percent_of_conductivity": 5}, "ground_state": {"method": "r²SCAN", "program": "dft", "energy_above_hull_meV_per_atom": 12, "magnetic_order": "antiferromagnetic"}, "notes_on_the_results": {"notes": ["The conductivity would be 4% higher without four-phonon scattering, and unchanged in the relaxation-time approximation.", "Our own correction for the longest sound waves, which phono3py's mesh samples poorly, gives 15% of the conductivity.", "The grains' walls are taken to scatter every phonon. The conductivity in grains includes 0.32 W/(m K) of tunnelling, which was calculated again with the walls' scattering added to the modes' widths. The values by axis within one grain include tunnelling.", "Tunnelling isn't calculated again for the mean values without four-phonon scattering and with one isotope of each element, but is held at 0.32 W/(m K).", "By the fitted force constants, the lowest optical mode at Γ is 112 cm⁻¹, moving the atoms mostly perpendicular to c, with 92% of its kinetic energy on Ba (92% on Ba2); and the lowest mode of the waves that double the cell, at A, is 69 cm⁻¹, moving the atoms mostly perpendicular to c, with 61% of its kinetic energy on Ba (40% on Ba1 and 22% on Ba2), 25% on Ru and 14% on O. A mode can be low because its atoms are heavy, so these shares needn't show which atom is held most loosely.", "A separate calculation of its harmonic spectrum, by frozen waves, found no imaginary mode at its own wavevectors.", "The remaining notes are on the crystal's structure and ground state.", "The crystal lies 12 meV per atom above another structure of this formula, one from the Materials Project in space group P6_3/mmc.", "Without a U, the gap in r²SCAN of a compound with moments on an open d shell can be several times too narrow.", "The ground state leaves out spin–orbit coupling, which is strong on Ru, and can change or remove the moments, and with them the order and any gap."]}, "run_times": {"this_property": ["Drawing of randomly displaced supercells: 2 s on 4 vCPUs (AMD EPYC).", "r²SCAN single point, 88 runs (spin-polarised): from 8 s (45 atoms, 2×2×2 k-mesh) to 2.0 min (75 atoms, 18 k-points) on 16 vCPUs, summing to 41 min.", "PBEsol+U single point, 2 runs (15 atoms, spin-polarised): 22 s (4×4×4 k-mesh) and 49 s (243 k-points) on 4 vCPUs (Intel Xeon).", "PBEsol+U relaxation (15 atoms, 4×4×4 k-mesh, spin-polarised, 6 steps): 45 s on 4 vCPUs (Intel Xeon).", "PBEsol+U single point with band energies (15 atoms, 243 k-points, bands at 40 k-points, spin-polarised): 40 s on 16 vCPUs (Intel Xeon).", "PBEsol+U single point with band energies (15 atoms, 243 k-points, bands at 13 k-points, spin-polarised): 55 s on 4 vCPUs (Intel Xeon).", "PBEsol+U DFPT permittivity and Born charges with their ground state (15 atoms, 144 k-points, further k-points of its own for the field's response, spin-polarised): 55 s on 16 vCPUs (Intel Xeon).", "phono3py and FourPhonon, phonon Boltzmann transport with three-phonon scattering and randomly sampled four-phonon processes, after a fit of force constants to given forces (15 atoms, 567 three-phonon q-points): 3.8 min on 16 vCPUs (AMD EPYC).", "Together these used 13 vCPU-hours."]}}